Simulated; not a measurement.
{"step": "Si–H + H₂S → Si–SH + H₂", "site": "a dangling bond on Si, backed by two N and one O", "place": "1.9 Å into the amorphous Si₄O₅N₂ from interface 1, Si(001) under Si₄O₅N₂", "stack": "Si₄O₅N₂ on Si(001)", "series": ["a molecule that takes the H off one passivated site (at H150, a dangling bond on Si, backed by two N and one O) in a stack of Si₄O₅N₂ on Si(001), by the molecule"], "model": "The clean cell has 236 atoms and is 11.5 × 11.5 Å in the plane. It repeats 18 Å of Si and 11 Å of amorphous Si₄O₅N₂, with no vacuum. In the plane the Si has r²SCAN's lattice constant (a = 5.444 Å). The film is one small, fully bonded network of about 2.4 g/cm³, which stands in for the glass. The channel's atoms with one, two and three bonds to O or N number 4, 4 and 1 at interface 1, and 4, 5 and 3 at interface 2. The cell is one of 48 networks that were annealed by switching bonds under a model of springs, with six H atoms on chosen sorts of site. The learned potential PET-MAD relaxed the lowest, and r²SCAN chose among eight for a low energy, a clean gap, a small field in the channel and a usual density. The cell was aged until 47 anneals and pushes with PET-MAD proposed nothing that r²SCAN put 0.01 eV lower. r²SCAN then relaxed its atoms and its period. A real interface has many local structures, and this is only one.", "method": "Plane-wave PAW DFT in our DFT code, with waves that fade out about a cutoff of 510 eV and end at 561, the one k-point (¼, ¼, ¼) and 0.01 eV of Gaussian smearing. A model of springs sketched routes for this step, with its possible partners and the sides from which they meet. A learned potential followed those, and proposed 2 routes. The meta-GGA r²SCAN took a single point at each one's top, and relaxed the ends of each, with all atoms free in a fixed lattice. It ran a climbing-image nudged elastic band of five inner images on 2 of them, and the one with about the lowest top is given, with a preference for the named bonds and for low ends. The screened hybrid HSE06 then relaxed that route's ends and band again. The values in the double range-separated hybrid HISS are single points on HSE06's structures. The values in r²SCAN+rVV10 and the GGA RPBE are single points on r²SCAN's structures. The periodic images of each stage's fitted dipole are removed by this study's own model of layered dielectrics. Every functional's start, top and end were solved with a search for lower electronic states. This is one step at one site of one model, and another mechanism can be lower. The energies have no vibrations, tunnelling or temperature.", "known_errors": "Against 10 measured activation energies of H₂'s reaction with dangling bonds and of the H's loss, with zero-point terms, HSE06 was 0.35 eV off on average (16% of their size). That missed our marks, but beat predicting no change between like cases. The others' mean misses were: HISS 0.36 eV (17%), r²SCAN 0.39 eV (18%). At the Si and Ge of a channel, its barriers counted from H₂ in the gas were on average 0.33 eV too low (21%), and its energies to free an H atom 0.48 eV too high (18%). Some of the measured barriers count from H₂ dissolved in the oxide, which could move that first error by 0.1 eV (6%) either way. Those are all in Si, SiGe, SiC or SiO₂, and no other material's, passivant's or step's energy was checked. In 162 cases drawn at random, a wider search from another seed found a top over 0.1 eV lower in r²SCAN for 11, by up to 1.05 eV (65% of its barrier). In 124 cases, VASP's r²SCAN barrier on the same structures differed by 0.01 eV on average (0.9%).", "notes": ["In HSE06 and r²SCAN the program warned that an end may lie above its minimum, which would make the barrier from it too low.", "In r²SCAN another route's end, with the products placed otherwise, lies 0.10 eV under this one's, so the barrier from there is that much higher."], "conventions": "The reaction energy is the end's less the start's. Each is this route's own local minimum, with the reactants or the products side by side, and their lowest form can lie well under it. Atoms keep their numbers in the clean stack, but for added ones and the site's own H, which follow those, and z runs across the layers. Each near atom is given in one periodic image, so a bond may cross the cell's edge. An IAO charge is an atom's charge in our DFT code's intrinsic atomic orbitals.", "bonds_in_HSE06": {"broken": ["Si149–H237", "S238–H240"], "formed": ["Si149–S238", "H237–H240"]}, "barrier_eV": {"HSE06": 2.3, "HISS": 2.52, "r²SCAN": 2.21, "r²SCAN+rVV10": 2.19, "RPBE": 2.16}, "reverse_barrier_eV": {"HSE06": 2.04, "HISS": 2.23, "r²SCAN": 1.99, "r²SCAN+rVV10": 1.98, "RPBE": 1.9}, "reaction_energy_eV": {"HSE06": 0.26, "HISS": 0.29, "r²SCAN": 0.22, "r²SCAN+rVV10": 0.21, "RPBE": 0.26}, "eV over the neutral passivated site alone and H₂S in the gas": {"start": {"HSE06": 0.18, "HISS": 0.1, "r²SCAN": -0.05, "r²SCAN+rVV10": -0.38, "RPBE": 0.6}, "top": {"HSE06": 2.48, "HISS": 2.62, "r²SCAN": 2.16, "r²SCAN+rVV10": 1.81, "RPBE": 2.76}, "end": {"HSE06": 0.44, "HISS": 0.39, "r²SCAN": 0.17, "r²SCAN+rVV10": -0.17, "RPBE": 0.86}}, "agreement_of_the_functionals": {"spread_of_the_barrier": "0.36 eV, or 16% of HSE06's barrier", "all_give_the_reaction_energy_one_sign": true}, "paths": {"HSE06": {"distance_along_it_angstrom": [0.0, 2.85, 4.83, 7.44, 10.01, 11.51, 13.25], "uncorrected_energy_eV": [0.0, 2.3, 1.27, 0.32, 0.26, 0.25, 0.26], "lengths_angstrom": {"Si149–H237": [1.46, 1.72, 2.9, 4.14, 5.51, 5.58, 5.19], "Si149–S238": [4.21, 2.47, 2.16, 2.14, 2.11, 2.14, 2.11], "H237–H240": [2.13, 0.9, 0.73, 0.74, 0.74, 0.74, 0.74], "S238–H240": [1.34, 1.72, 2.51, 3.45, 4.12, 4.03, 4.66]}}, "r²SCAN": {"distance_along_it_angstrom": [0.0, 1.63, 3.2, 5.38, 7.85, 9.64, 11.13], "uncorrected_energy_eV": [0.0, 0.26, 2.21, 1.02, 0.28, 0.2, 0.22], "lengths_angstrom": {"Si149–H237": [1.46, 1.45, 1.72, 3.31, 4.81, 5.57, 5.17], "Si149–S238": [4.19, 3.61, 2.49, 2.16, 2.15, 2.14, 2.12], "H237–H240": [2.11, 1.56, 0.89, 0.73, 0.74, 0.74, 0.74], "S238–H240": [1.34, 1.34, 1.75, 2.4, 3.15, 3.97, 4.7]}}}, "hydrogen's_vibrations_in_r²SCAN": {"moving_atoms_with_all_others_held": ["H237", "H240"], "harmonic_modes_per_cm": {"start": [333, 825, 901, 948, 2330, 2632], "top": ["724i", 607, 956, 1075, 1383, 2476], "end": [192, 224, 327, 398, 479, 4432]}, "zero_point_energy_to_add_eV": {"barrier": {"H": -0.091, "D": -0.065}, "reverse_barrier": {"H": 0.028, "D": 0.019}, "reaction_energy": {"H": -0.119, "D": -0.084}}}, "rates": {"about": "Estimates as (kT/h) exp(−barrier/kT), with any zero-point term above, and with no entropy or tunnelling. They are for atoms that already lie as at that end, so the supply of a reactant isn't in them. A barrier under 0.15 eV has none, nor has a path with no top between its ends, or an end that is held or that lies over a dip. The isotope ratio is from the harmonic partition functions of the modes above. An error of 0.1 eV is a factor of 18 at 125 °C, and of 6 at 400 °C.", "forward at 125 °C": {"log10_per_second": {"HSE06": -15.0, "HISS": -17.8, "r²SCAN": -13.9, "r²SCAN+rVV10": -13.7, "RPBE": -13.3}, "spread_in_decades": 4.5, "rate_over_that_with_D_for_every_moving_H": 2.5}, "forward at 400 °C": {"log10_per_second": {"HSE06": -3.4, "HISS": -5.0, "r²SCAN": -2.7, "r²SCAN+rVV10": -2.6, "RPBE": -2.3}, "spread_in_decades": 2.7, "rate_over_that_with_D_for_every_moving_H": 1.9}, "reverse at 125 °C": {"log10_per_second": {"HSE06": -13.3, "HISS": -15.7, "r²SCAN": -12.6, "r²SCAN+rVV10": -12.5, "RPBE": -11.5}, "spread_in_decades": 4.2, "rate_over_that_with_D_for_every_moving_H": 1.7}, "reverse at 400 °C": {"log10_per_second": {"HSE06": -2.3, "HISS": -3.8, "r²SCAN": -2.0, "r²SCAN+rVV10": -1.9, "RPBE": -1.3}, "spread_in_decades": 2.5, "rate_over_that_with_D_for_every_moving_H": 1.8}}, "electrons_in_HSE06": {"gap of Si, eV": 1.13, "start": {"iao_charges": {"H237": -0.16, "S238": -0.24, "H239": 0.13, "H240": 0.12, "Si149": 1.38}, "localised orbitals over the valence edge of Si": [{"eV": -1.94, "spin": "both", "filling": 1.0, "largest_shares": {"S238": 0.46}}]}, "top": {"iao_charges": {"H237": -0.11, "S238": -0.37, "H239": 0.13, "H240": 0.16, "Si149": 1.45}}, "end": {"iao_charges": {"H237": 0.03, "S238": -0.29, "H239": 0.13, "H240": -0.03, "Si149": 1.4}}}, "ends_in_HSE06": {"start": [{"atom": "H237", "bonds_angstrom": {"Si149": 1.462}}, {"atom": "S238", "bonds_angstrom": {"H239": 1.337, "H240": 1.339}, "bond_angles_degrees": [93.8]}, {"atom": "H239", "bonds_angstrom": {"S238": 1.337}}, {"atom": "H240", "bonds_angstrom": {"S238": 1.339}}, {"atom": "Si149", "bonds_angstrom": {"H237": 1.462, "O197": 1.624, "N126": 1.733, "N128": 1.774}, "bond_angles_degrees": [103.8, 107.6, 108.7, 108.8, 109.5, 118.1]}], "end": [{"atom": "H237", "bonds_angstrom": {"H240": 0.742}}, {"atom": "S238", "bonds_angstrom": {"H239": 1.341, "Si149": 2.113}, "bond_angles_degrees": [93.9]}, {"atom": "H239", "bonds_angstrom": {"S238": 1.341}}, {"atom": "H240", "bonds_angstrom": {"H237": 0.742}}, {"atom": "Si149", "bonds_angstrom": {"O197": 1.62, "N126": 1.75, "N128": 1.774, "S238": 2.113}, "bond_angles_degrees": [101.2, 103.2, 103.5, 104.4, 121.8, 124.5]}]}, "near_atoms_in_HSE06_angstrom": {"start": {"H240": [-0.51, -0.99, 1.38], "H237": [0.57, 0.02, -0.16], "S238": [-1.15, -2.11, 1.03], "Si149": [1.57, 0.2, -1.21], "H239": [-0.96, -1.91, -0.28], "O190": [0.07, 0.62, 2.31], "O197": [0.7, 0.07, -2.58], "O196": [2.5, -0.2, 1.49], "N126": [2.23, 1.8, -1.09], "O215": [-0.16, 2.81, -0.28], "Si161": [1.68, 0.96, 2.25], "O223": [-2.16, 1.75, -1.5], "Si175": [1.45, 2.87, -0.03], "N128": [2.89, -0.95, -0.95], "O218": [1.77, 2.39, 1.5], "Si160": [-1.16, 3.03, -1.53], "Si179": [3.43, -1.23, 0.65], "Si170": [-0.86, 0.65, 3.64], "O205": [0.43, -2.96, -2.76], "O194": [-2.35, 1.21, 3.28], "H146": [1.48, -2.48, 3.24], "O217": [-0.95, -0.85, 4.28], "Si165": [3.82, 2.04, -1.68], "Si178": [4.1, -0.89, -2.14], "N132": [-2.14, -4.41, -0.55], "N131": [4.17, 0.73, -2.69], "N139": [-2.03, 4.52, -1.48], "N129": [-4.39, 3.07, -1.04], "Si147": [-1.71, -5.29, 0.99], "O186": [-1.62, -4.89, 2.56], "H148": [-2.7, 5.18, 1.0], "O212": [-5.03, 3.45, 1.58], "O209": [-3.07, 4.58, 3.3], "Si155": [-4.57, 3.98, 3.07]}, "top, those over 0.1 Å from the start": {"H240": [0.0, 0.0, 0.0], "H237": [0.24, 0.84, -0.22], "S238": [0.13, -1.71, 0.0], "Si149": [1.47, 0.04, -1.11], "H239": [-0.64, -1.87, -1.08], "O197": [0.63, 0.03, -2.51], "O196": [2.43, -0.19, 1.42], "N126": [2.18, 1.69, -1.02], "O215": [-0.18, 2.92, -0.26]}, "end, those over 0.1 Å from the start": {"H240": [-2.54, 2.96, 1.03], "H237": [-2.31, 2.33, 1.35], "S238": [-0.02, -0.77, -0.2], "Si149": [1.56, 0.1, -1.3], "H239": [-0.96, 0.02, -0.74], "O197": [0.89, 0.2, -2.77], "N126": [2.19, 1.71, -1.02]}}, "other_routes_in_r²SCAN": ["Its top lies 0.00 eV over the given one's."], "run_times": ["r²SCAN relaxation in our DFT code (236 atoms): 60 s on 16 vCPUs (AMD EPYC).", "r²SCAN single point with a search for lower states in our DFT code, 4 runs (236 to 239 atoms): 93 to 157 s each on 16 vCPUs (AMD EPYC).", "sketches of the reaction's routes from a model of springs: 4 s on 2 vCPUs (Intel Xeon).", "searches for saddles and their ends with a learned potential, and not DFT (239 atoms): 73 s on one shared H100.", "r²SCAN single point in our DFT code, 2 runs (239 atoms): 37 to 39 s each on 16 vCPUs (AMD EPYC).", "r²SCAN relaxation of a reaction's end in our DFT code, 4 runs (239 atoms): 105 to 335 s each on 16 vCPUs (AMD EPYC, Intel Xeon).", "r²SCAN elastic band in our DFT code, 2 runs (239 atoms): 2,538 to 5,801 s each on 16 vCPUs (Intel Xeon).", "HSE06 relaxation in our DFT code (236 atoms): 245 s on 16 vCPUs (AMD EPYC).", "HSE06 single point with a search for lower states in our DFT code (236 atoms): 29 s on one H200.", "HSE06 relaxation of a reaction's end in our DFT code, 2 runs (239 atoms): 550 to 616 s each on 16 vCPUs (AMD EPYC 9755, Intel Xeon).", "HSE06 elastic band in our DFT code (239 atoms): 167 s on one H100.", "HSE06 single point with a search for lower states in our DFT code, 3 runs (239 atoms): 549 to 898 s each on 32 vCPUs (AMD EPYC, Intel Xeon).", "HISS single point with a search for lower states in our DFT code, 3 runs (239 atoms): 457 to 547 s each on 32 vCPUs (AMD EPYC).", "HISS single point with a search for lower states in our DFT code (236 atoms): 48 s on one H200.", "RPBE single point with a search for lower states in our DFT code, 4 runs (236 to 239 atoms): 75 to 83 s each on 16 vCPUs (AMD EPYC).", "r²SCAN+rVV10 single point with a search for lower states in our DFT code, 4 runs (236 to 239 atoms): 192 to 338 s each on 16 vCPUs (Intel Xeon).", "r²SCAN displacements of hydrogen in our DFT code, 3 runs (239 atoms): 247 to 527 s each on 16 vCPUs (AMD EPYC, Intel Xeon)."]}